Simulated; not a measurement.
{"material": "amorphous SiO₂/largely crystalline HfO₂ with an oxide layer of 75% Pa and 25% Eu", "family": "dipole layers between amorphous silica and largely crystalline hafnia", "design": {"dopant": "Pa", "codopant": "Eu", "share": 25}, "added_cations_1e14_per_cm2": {"Eu": 1.81, "Pa": 5.44}, "method": "Learned potentials made this structure. NEP89 quenched the two films, and PET-MAD relaxed them, and then, with every mass set to 25 u, melted the middle of the stack at 5000 K, held it at 3200 K for 4.5 ps, cooled it to 1400 K in 9 ps and then to 100 K, and relaxed it. r²SCAN in VASP at 420 eV (PAW, Γ point, dipole correction) then relaxed it for up to 12 steps, towards 0.12 eV/Å. Atoms tagged 0 stayed where the potentials put them, and those tagged 2 moved as one body. A threshold shift is the vacuum step of a blank, which is the same stack with a layer of HfO₂, less this stack's. The learned potential is poor for open 4f shells, so it melted Y in place of Eu, and only the DFT relaxation tells the two apart. There Eu is trivalent, with its 4f electrons held in the core, so their levels are left out of the gap. Our DFT code has no PAW file of Eu, Gd or Yb with 4f in the core, so VASP calculated these cells. The undoped ones are our DFT code's.", "check_against_measurements": "This method missed its check: for six elements, differences between mean shifts were 0.32 V off, where 0.25 was allowed and predicting no change gives 0.44. That supports a large change's direction, and not its size. The other quantities are unchecked. No measured shift was compared for Eu. No measured shift was compared for Pa.", "limits": "There is no silicon channel, gate metal or fixed charge, and the layer was put at the interface by hand. The potentials have no explicit long-range electrostatics. PET-MAD's energies favour large dipoles more than r²SCAN's do, so it probably exaggerates differences between layers. The slab's free faces can set its gap. The melt's height is fixed by an assumed volume for each oxide, which the added thickness mostly repeats.", "note": "This is one small glass. Its step scatters from glass to glass by 0.6 to 1.2 V, depending on the layer, so only the mean of many is a prediction. A state's shares are of its weight inside VASP's PAW spheres, and another division would give other shares.", "zero_of_the_shifts": "The blank only adds HfO₂ to HfO₂, which should shift nothing, yet its vacuum step lies 0.26 ± 0.05 V from that of the stack with no layer, for an unknown cause. So the zero of these shifts is unsure by about that much, and those from the blank were mostly more negative than the measured ones.", "threshold_shift_of_all_cells_V": {"mean": -0.34, "standard_error": 0.055, "cells": 128, "mean_from_the_stack_with_no_layer": -0.075}, "r2SCAN": {"vacuum_step_hafnia_less_silica_eV": -1.724, "slab_gap_eV": 3.101, "highest_filled_state_shares": {"O": 0.87, "Si": 0.0, "Hf": 0.06, "Pa": 0.06, "Eu": 0.01}, "lowest_empty_state_shares": {"O": 0.03, "Si": 0.0, "Hf": 0.01, "Pa": 0.96, "Eu": 0.0}, "threshold_shift_V": 0.153, "largest_force_left_eV_per_angstrom": 0.342, "dopants": {"Eu": {"effective_coordination_number": 5.47, "oxygen_bond_angstrom": 2.343, "share_of_its_oxygens_on_Si": 0.33, "share_of_its_oxygens_on_Hf": 0.5}, "Pa": {"effective_coordination_number": 5.54, "oxygen_bond_angstrom": 2.184, "share_of_its_oxygens_on_Si": 0.3, "share_of_its_oxygens_on_Hf": 0.57}}, "Si_O_Si_bridges": 42, "oxygens_on_one_Si": 12, "O_O_bonds": 0}, "structure_from_the_learned_potentials": {"cell_angstrom": [10.5, 10.5, 30.0], "elements": "O Si Si O O Si Si O O Si O O O O O O Si Si O O O O O Si O O O O O Si O O Si Si Si O O O O O Si O Si O O Si O Si O O O O O O Si Si Si O Si O Si O O O O O Si Si Si O O O O O O O Hf O O Hf Hf O Hf O Hf O O Hf O O O Hf O O Hf O Hf O O Hf O O O O Hf O O O Hf Hf O O O Hf O Hf O Hf O O O Hf O Hf O Hf O O O Hf O O Hf O O Hf O Hf O O O Hf O O O Pa O O O O Eu Pa Pa O O O Eu O O Pa Pa O O Pa O O O O O O", "tags": "01110110100100100000110011110000010110001101001101000110001101001101100012212112121121211212222111121122221221122221211121122112121112212211212211111111111111111111111111", "positions_angstrom": [[3.617, 1.126, 7.546], [9.251, 1.166, 12.166], [8.716, 9.782, 10.12], [7.291, 0.072, 10.216], [2.63, 7.328, 5.719], [6.214, 7.602, 12.987], [3.027, 2.179, 11.421], [6.095, 4.151, 5.956], [0.529, 8.305, 15.693], [1.507, 3.139, 6.342], [9.418, 0.23, 6.173], [1.836, 8.149, 10.193], [2.141, 4.634, 6.103], [0.182, 6.115, 6.165], [6.823, 2.757, 9.973], [10.441, 2.784, 6.01], [6.279, 2.517, 6.146], [1.749, 6.162, 6.495], [7.219, 9.412, 7.025], [8.988, 1.961, 8.096], [2.637, 0.937, 12.385], [9.677, 10.305, 11.332], [2.459, 2.173, 5.445], [8.832, 9.543, 7.126], [5.787, 6.652, 14.218], [4.48, 9.315, 10.792], [8.603, 5.805, 11.149], [2.106, 6.312, 12.127], [9.32, 8.074, 6.73], [2.61, 7.685, 8.815], [4.846, 8.746, 6.486], [6.202, 2.205, 7.745], [6.778, 5.261, 6.947], [8.804, 7.305, 11.69], [9.443, 6.507, 7.101], [9.031, 4.058, 9.202], [5.889, 9.163, 13.306], [1.699, 2.822, 7.937], [9.465, 6.393, 8.733], [7.808, 2.2, 5.695], [1.354, 4.829, 12.105], [5.607, 7.128, 11.508], [3.26, 8.761, 6.262], [0.466, 4.966, 10.731], [5.09, 1.649, 5.43], [9.194, 1.832, 6.471], [2.565, 1.672, 9.96], [1.454, 7.782, 11.725], [9.324, 9.931, 8.624], [0.747, 4.698, 13.616], [3.969, 6.852, 9.128], [2.619, 8.9, 7.74], [6.53, 4.688, 8.446], [1.16, 8.159, 18.828], [4.833, 5.828, 15.244], [3.077, 2.262, 8.573], [6.088, 8.315, 7.392], [6.265, 6.781, 6.902], [9.58, 5.317, 9.956], [7.765, 0.886, 12.87], [3.602, 1.123, 5.915], [2.975, 2.261, 14.727], [8.343, 5.433, 6.602], [1.749, 6.509, 8.103], [7.847, 7.518, 12.957], [2.364, 3.582, 11.854], [5.746, 3.326, 8.824], [8.442, 2.618, 9.509], [4.974, 7.874, 10.187], [5.972, 8.356, 9.025], [3.092, 10.142, 5.412], [4.138, 3.494, 8.673], [4.666, 6.651, 16.647], [0.231, 7.866, 22.564], [0.28, 9.617, 24.519], [5.173, 1.066, 13.585], [1.646, 9.615, 23.044], [6.592, 7.769, 18.774], [3.703, 4.68, 19.845], [6.895, 2.609, 23.062], [10.38, 7.956, 20.403], [5.483, 0.864, 22.574], [4.516, 2.558, 16.023], [9.238, 4.722, 18.644], [9.486, 4.36, 24.155], [5.07, 9.931, 18.793], [8.338, 9.613, 24.584], [10.423, 4.338, 20.32], [6.645, 2.103, 16.354], [8.006, 4.358, 22.776], [3.377, 1.049, 20.098], [6.894, 6.11, 23.062], [3.081, 9.614, 24.578], [8.34, 6.113, 24.584], [1.645, 2.614, 23.041], [6.771, 9.6, 20.84], [5.442, 8.089, 20.475], [7.24, 0.972, 18.938], [2.801, 9.436, 17.475], [6.898, 9.611, 23.058], [1.321, 9.578, 20.978], [4.162, 9.501, 21.074], [5.524, 2.609, 24.535], [5.479, 4.358, 22.576], [1.644, 6.116, 23.044], [2.761, 7.866, 22.76], [9.454, 2.487, 19.906], [8.009, 7.861, 22.771], [9.485, 7.862, 24.154], [5.625, 4.173, 20.344], [6.465, 6.134, 20.848], [5.48, 7.854, 22.575], [8.339, 2.608, 24.588], [9.487, 0.862, 24.153], [5.525, 6.107, 24.535], [2.812, 9.677, 19.558], [0.229, 4.364, 22.563], [5.474, 0.835, 20.356], [9.276, 6.125, 20.773], [4.963, 2.579, 19.248], [0.282, 2.615, 24.52], [0.687, 9.83, 17.095], [6.621, 2.561, 21.035], [4.228, 4.363, 24.156], [5.524, 9.611, 24.525], [2.889, 2.815, 19.265], [1.333, 6.185, 20.712], [2.763, 0.863, 22.758], [9.532, 2.749, 16.497], [4.228, 7.862, 24.156], [3.792, 7.621, 19.296], [5.267, 4.318, 15.523], [0.088, 0.894, 20.434], [2.759, 4.367, 22.76], [0.281, 6.113, 24.521], [7.886, 9.523, 18.626], [0.234, 0.869, 22.562], [4.229, 0.862, 24.155], [9.358, 9.813, 20.223], [1.363, 2.676, 20.886], [8.012, 0.861, 22.768], [7.928, 6.168, 19.261], [3.082, 2.614, 24.571], [3.082, 6.116, 24.576], [1.298, 4.248, 18.838], [8.129, 2.698, 17.933], [4.636, 2.248, 11.254], [6.857, 9.378, 16.607], [1.193, 0.582, 18.785], [8.379, 8.255, 10.468], [0.674, 2.702, 14.895], [1.768, 7.022, 14.761], [4.812, 8.856, 16.951], [9.082, 7.772, 18.785], [10.236, 1.684, 13.307], [1.226, 0.508, 15.586], [6.828, 0.392, 14.951], [3.425, 8.602, 15.082], [3.123, 2.89, 17.322], [2.338, 6.137, 18.682], [3.004, 0.094, 14.273], [10.366, 7.562, 12.036], [1.954, 8.694, 12.959], [5.79, 0.456, 11.668], [4.626, 0.394, 15.917], [1.752, 6.059, 16.699], [6.751, 4.52, 18.724], [9.297, 10.32, 17.424], [9.126, 2.191, 10.904], [3.381, 5.802, 14.485]]}, "structure_after_r2SCAN": {"cell_angstrom": [10.5, 10.5, 30.0], "elements": "O Si Si O O Si Si O O Si O O O O O O Si Si O O O O O Si O O O O O Si O O Si Si Si O O O O O Si O Si O O Si O Si O O O O O O Si Si Si O Si O Si O O O O O Si Si Si O O O O O O O Hf O O Hf Hf O Hf O Hf O O Hf O O O Hf O O Hf O Hf O O Hf O O O O Hf O O O Hf Hf O O O Hf O Hf O Hf O O O Hf O Hf O Hf O O O Hf O O Hf O O Hf O Hf O O O Hf O O O Pa O O O O Eu Pa Pa O O O Eu O O Pa Pa O O Pa O O O O O O", "tags": "01110110100100100000110011110000010110001101001101000110001101001101100012212112121121211212222111121122221221122221211121122112121112212211212211111111111111111111111111", "positions_angstrom": [[3.617, 1.126, 7.546], [9.302, 1.151, 12.135], [8.775, 9.766, 10.123], [7.376, 0.111, 10.127], [2.63, 7.328, 5.719], [6.186, 7.356, 12.993], [2.988, 2.102, 11.388], [6.095, 4.151, 5.956], [0.402, 7.972, 15.423], [1.507, 3.139, 6.342], [9.418, 0.23, 6.173], [1.777, 8.19, 10.126], [2.141, 4.634, 6.103], [0.182, 6.115, 6.165], [6.787, 2.716, 9.986], [10.441, 2.784, 6.01], [6.279, 2.517, 6.146], [1.749, 6.162, 6.495], [7.219, 9.412, 7.025], [8.988, 1.961, 8.096], [2.515, 0.858, 12.296], [9.775, 10.301, 11.297], [2.459, 2.173, 5.445], [8.832, 9.543, 7.126], [5.727, 6.3, 14.161], [4.51, 9.23, 10.832], [8.61, 5.752, 11.123], [2.11, 6.28, 11.937], [9.32, 8.074, 6.73], [2.61, 7.685, 8.815], [4.846, 8.746, 6.486], [6.202, 2.205, 7.745], [6.778, 5.261, 6.947], [8.787, 7.231, 11.713], [9.443, 6.507, 7.101], [8.94, 4.045, 9.17], [5.869, 8.902, 13.34], [1.699, 2.822, 7.937], [9.465, 6.393, 8.733], [7.808, 2.2, 5.695], [1.36, 4.78, 11.948], [5.621, 6.978, 11.466], [3.26, 8.761, 6.262], [0.469, 4.889, 10.599], [5.09, 1.649, 5.43], [9.194, 1.832, 6.471], [2.537, 1.627, 9.92], [1.422, 7.766, 11.625], [9.324, 9.931, 8.624], [0.727, 4.76, 13.455], [3.969, 6.852, 9.128], [2.619, 8.9, 7.74], [6.53, 4.688, 8.446], [0.933, 7.735, 18.45], [4.667, 5.404, 15.055], [3.077, 2.262, 8.573], [6.088, 8.315, 7.392], [6.265, 6.781, 6.902], [9.553, 5.274, 9.902], [7.804, 0.738, 12.757], [3.602, 1.123, 5.915], [3.098, 1.899, 14.616], [8.343, 5.433, 6.602], [1.749, 6.509, 8.103], [7.833, 7.299, 13.002], [2.38, 3.539, 11.802], [5.746, 3.326, 8.824], [8.412, 2.586, 9.501], [4.995, 7.803, 10.182], [5.972, 8.356, 9.025], [3.092, 10.142, 5.412], [4.138, 3.494, 8.673], [4.362, 6.193, 16.473], [-0.088, 7.463, 22.123], [-0.039, 9.214, 24.078], [5.17, 0.767, 13.391], [1.327, 9.212, 22.603], [6.342, 7.381, 18.418], [3.39, 4.222, 19.394], [6.576, 2.205, 22.621], [10.125, 7.558, 19.992], [5.164, 0.46, 22.133], [4.435, 2.154, 16.191], [8.966, 4.334, 18.319], [9.167, 3.956, 23.713], [4.817, 9.484, 18.461], [8.02, 9.21, 24.143], [10.154, 3.975, 19.959], [6.582, 1.814, 16.111], [7.687, 3.955, 22.335], [3.242, 0.731, 19.68], [6.576, 5.706, 22.621], [2.762, 9.21, 24.137], [8.021, 5.71, 24.143], [1.326, 2.211, 22.6], [6.476, 9.209, 20.47], [5.152, 7.707, 20.08], [7.016, 0.516, 18.592], [2.588, 9.116, 17.15], [6.579, 9.207, 22.617], [1.049, 9.202, 20.558], [3.881, 9.115, 20.701], [5.206, 2.206, 24.094], [5.16, 3.955, 22.135], [1.326, 5.712, 22.603], [2.442, 7.463, 22.319], [9.175, 2.116, 19.61], [7.69, 7.457, 22.33], [9.166, 7.458, 23.713], [5.293, 3.81, 19.817], [6.131, 5.695, 20.416], [5.161, 7.451, 22.134], [8.02, 2.205, 24.146], [9.168, 0.459, 23.712], [5.206, 5.704, 24.094], [2.576, 9.344, 19.194], [-0.09, 3.961, 22.122], [5.278, 0.399, 19.91], [8.977, 5.756, 20.412], [4.663, 2.236, 18.332], [-0.037, 2.212, 24.079], [0.537, 9.524, 16.69], [6.172, 2.188, 20.528], [3.909, 3.96, 23.715], [5.205, 9.208, 24.084], [2.505, 2.393, 18.824], [1.028, 5.792, 20.309], [2.444, 0.46, 22.317], [9.465, 2.343, 16.372], [3.909, 7.459, 23.715], [3.533, 7.248, 18.917], [5.024, 3.892, 15.429], [-0.203, 0.492, 20.044], [2.44, 3.964, 22.319], [-0.038, 5.71, 24.08], [7.699, 9.11, 18.199], [-0.085, 0.465, 22.121], [3.91, 0.458, 23.714], [9.116, 9.397, 19.824], [1.089, 2.258, 20.471], [7.693, 0.458, 22.326], [7.659, 5.792, 18.894], [2.763, 2.211, 24.13], [2.763, 5.713, 24.134], [1.015, 3.924, 18.495], [7.946, 2.351, 17.663], [4.599, 2.138, 11.236], [6.697, 8.905, 16.347], [0.993, 0.266, 18.444], [8.349, 8.277, 10.572], [0.805, 2.578, 14.993], [1.684, 6.708, 14.481], [4.62, 8.402, 16.647], [8.84, 7.348, 18.394], [10.249, 1.722, 13.267], [1.164, 0.225, 15.275], [6.867, 0.014, 14.788], [3.367, 8.217, 14.877], [2.511, 2.474, 16.894], [2.087, 5.782, 18.295], [3.022, -0.126, 14.048], [10.36, 7.493, 12.028], [1.946, 8.646, 12.859], [5.851, 0.41, 11.518], [4.566, 0.046, 15.772], [1.498, 5.581, 16.321], [6.502, 4.163, 18.302], [9.104, 9.94, 17.026], [9.126, 2.184, 10.887], [3.291, 5.433, 14.196]]}, "run_times": ["melt and quench of 2 cells with the learned potential PET-MAD, 64 runs (170 atoms): 2,748 to 5,863 s each on 4 vCPUs (AMD EPYC, Intel Xeon).", "r²SCAN relaxation in VASP, 128 runs (170 atoms): 1,240 to 6,112 s each on 16 vCPUs (AMD EPYC, Intel Xeon).", "HSE06 single point in VASP, 4 runs (170 atoms): 1,778 to 3,280 s each on 16 vCPUs (AMD EPYC)."]}